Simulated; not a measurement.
{"formula": "CaYGaGe", "space_group": "Amm2", "property": "Bader charges", "method": {"name": "r²SCAN, with Bader's analysis of the density", "program": "our DFT code", "known_error": "In our tests on over 100 crystals, our DFT code's and VASP's mean charges of an element differed by 0.01 e in the median, and by about 0.3 e at most, in perchlorates, where our DFT code's match a calculation with all the electrons."}, "notes": ["A Bader charge is not an oxidation state: in a salt it's usually smaller, and in an alloy it also counts how the atoms share the space.", "Our own script averages the atoms' charges, and gives any maximum of the density on a bond between two like atoms of a non-metal or metalloid to those atoms.", "Electrons between the atoms, as in an electride, count as an atom's unless the density has a maximum there."], "caution": "The crystal's structure or ground state is in some doubt; see the notes after the results.", "values": {"mean_charges_e": {"Ca": 1.33, "Y": 1.56, "Ga": -1.2, "Ge": -1.7}, "mean_basin_volumes_Å3": {"Ca": 14.6, "Y": 18.6, "Ga": 30.4, "Ge": 32.6}}, "structure": {"cell": {"a": 4.039, "b": 4.398, "c": 10.843}, "sites": [["Ca", "2a", 0, 0, 0], ["Y", "2b", 0.5, 0, 0.277], ["Ga", "2b", 0.5, 0, 0.5661], ["Ge", "2a", 0, 0, 0.7178]], "relaxed_in": "r²SCAN", "starting_structure": "a calculated one from the Alexandria database"}, "ground_state": {"method": "r²SCAN", "program": "our DFT code", "energy_above_hull_meV_per_atom": 42, "magnetic_order": "ferromagnetic", "kind_of_order_is_decided_in_this_method": false}, "notes_on_the_results": {"notes": ["The remaining notes are on the crystal's structure and ground state.", "The magnetic order is undecided, since the lowest states are too close to rank with confidence. DFT often gives a metal weak moments that the real one lacks, so this one's may not be real."]}, "run_times": {"this_property": ["Our DFT code, r²SCAN single point with Bader charges (4 atoms, 2,160 k-points, spin-polarised): 45 s on 16 vCPUs (AMD EPYC)."]}}